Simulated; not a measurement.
{"formula": "Pd8AlP2", "space_group": "C2/m", "property": "electric field gradients and quadrupole couplings", "method": {"name": "r²SCAN", "program": "dft", "known_error": "In our tests on 74 crystals, 83 quadrupole couplings of various elements lay typically 10% from the measured ones, and within 25% four times in five, though small ones can be far off."}, "notes": ["The gradients are for atoms at rest. Vzz is the tensor's principal value of largest size. A coupling is the size of eQVzz/h, for the isotope's tabulated quadrupole moment Q (Stone, IAEA, INDC(NDS)-0833, 2021). A site's number counts its element's sites in the structure's order."], "caution": "Some of these results are doubtful; see the notes after them.", "values": {"sites": {"Pd1": {"Vzz_1e21_V_per_m2": null}, "Pd2": {"Vzz_1e21_V_per_m2": null}, "Pd3": {"Vzz_1e21_V_per_m2": null}, "Al": {"Vzz_1e21_V_per_m2": 1.25, "asymmetry": 0.65, "Vzz_axis": "along c", "isotope": "27Al", "quadrupole_coupling_size_MHz": 4.43, "highest_NQR_line_MHz": 1.24}, "P": {"Vzz_1e21_V_per_m2": -1.28, "asymmetry": 0.51}}}, "structure": {"cell": {"a": 7.284, "b": 10.615, "c": 4.337, "beta": 105.09}, "sites": [["Pd", "4g", 0, 0.241, 0], ["Pd", "4i", 0.3726, 0, 0.1815], ["Pd", "8j", 0.194, 0.1287, 0.5894], ["Al", "2a", 0, 0, 0], ["P", "4h", 0, 0.3227, 0.5]], "relaxed_in": "r²SCAN", "starting_structure": "a calculated one from the Alexandria database"}, "ground_state": {"method": "r²SCAN", "program": "dft", "energy_above_hull_meV_per_atom": 50, "magnetic_order": "none"}, "notes_on_the_results": {"notes": ["In 10²¹ V/m², Vzz comes out as −2.9 (asymmetry 0.80) at Pd1, −7.07 (asymmetry 0.49) at Pd2 and +2.5 (asymmetry 0.53) at Pd3. That isn't given as a value, since it's what is left of large parts that cancel, on which our codes have disagreed.", "By Löwdin's projections, Al's p orbital along the axis of Vzz holds 0.72 electrons, and the two across it 0.73 each on average. These counts move charge from anions to cations, so they compare only between sites with like neighbours, and to about 0.03 electron. In our tests an imbalance of under 0.2 electron followed the gradient poorly.", "At P, a coarser mesh of k-points may change the gradient by up to a quarter, or by 0.04 × 10²¹ V/m² where it is small.", "Where the asymmetry is near 1, Vzz's sign and axis say little."]}, "run_times": {"this_property": ["r²SCAN single point with electric field gradients, 2 runs (11 atoms): 16 s (588 k-points) and 26 s (1,296 k-points) on 16 vCPUs (AMD EPYC).", "r²SCAN single point (11 atoms, 588 k-points): 19 s on 16 vCPUs (AMD EPYC).", "Together these used 16 vCPU-minutes."]}}